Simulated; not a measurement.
{"formula": "NdPd2Ge2", "space_group": "I4/mmm", "property": "orbital make-up of the electronic states", "method": {"name": "r²SCAN, with Löwdin's projections of the states", "program": "our DFT code", "known_error": "In our tests on 61 crystals, our DFT code and VASP agreed within 0.05 eV on a centre and 1 point on a share nine times in ten, but another choice of orbitals often changes a share by 10 to 60% of itself, and typically moves a centre by 0.1 eV, or by 0.3 for an early metal's d and 0.7 for a metal's p."}, "notes": ["Our DFT code projects the states on free atoms' orbitals, made orthogonal by Löwdin's method, and our own script averages over energy, so counts and shares are approximate.", "A shell's centre is the mean energy of the middle 80% of its filled states, over all its element's atoms, and its marks are the means around their 10% and 90% points. Its count includes its share of the bonds, so a formally empty shell has one too.", "Energies are from the Fermi level, and states are counted down to −12 eV, or −17 for Nd 5d, Ge 4s and Ge 4p. A shell may have gaps between its marks, so its centre is a mean and needn't be a level. Weight in a distant band can pull a mark far out, and the centre too.", "Densities of states are of both spins, and are converged to about 5%, except beside narrow peaks and in dips. Those at the Fermi level are averaged over about 0.1 eV, so beside a steep edge they take in its tail.", "The rest of the states lies in shells that aren't named, such as most elements' outer s, or in no orbital, as between the atoms. Most metals' empty p shells aren't projected on, so their neighbours' counts and shares take in part of that weight.", "The d shell of Nd is wide enough to take in part of the neighbours' states, so its weight in the filled states and at the Fermi level can be too high.", "The remaining notes are on the crystal's structure and ground state.", "Nd is calculated as trivalent, with its 4f electrons held in the core, so their moment and levels are left out. Its PAW file is pslibrary's, regenerated with an added f projector that was set by agreement with VASP."], "caution": "The crystal's structure or ground state is in some doubt; see the notes after the results.", "values": {"filled_shells": {"Nd 5d": {"electrons_per_atom": 2.1, "centre_eV": -2.35, "lower_mark_eV": -7.4, "upper_mark_eV": -0.3}, "Pd 4d": {"electrons_per_atom": 9.3, "centre_eV": -3.44, "lower_mark_eV": -5.0, "upper_mark_eV": -1.6}, "Ge 4s": {"electrons_per_atom": 1.3, "centre_eV": -9.13, "lower_mark_eV": -10.6, "upper_mark_eV": -3.8}, "Ge 4p": {"electrons_per_atom": 2.9, "centre_eV": -3.28, "lower_mark_eV": -6.1, "upper_mark_eV": -0.6}}, "states_at_the_fermi_level_per_eV_per_atom": 0.48, "mean_states_per_eV_per_atom_in_ranges_from_the_fermi_level": {"−1.5 to 0 eV": 0.61, "−0.3 to 0 eV": 0.54, "0 to 0.3 eV": 0.38, "0 to 1.5 eV": 0.32}, "shares_at_the_fermi_level_percent": {"Ge 4p": 30, "Nd 5d": 30, "Pd 4d": 30, "Ge 4s": 4, "the rest": 6}, "states_at_the_fermi_level_per_eV_per_atom_of_its_element": {"Nd 5d": 0.71, "Pd 4d": 0.35, "Ge 4s": 0.05, "Ge 4p": 0.36}}, "structure": {"cell": {"a": 4.311, "c": 10.154}, "sites": [["Nd", "2a", 0, 0, 0], ["Pd", "4d", 0, 0.5, 0.25], ["Ge", "4e", 0, 0, 0.3781]], "relaxed_in": "r²SCAN", "starting_structure": "a calculated one from the Materials Project"}, "ground_state": {"method": "r²SCAN", "program": "our DFT code", "energy_above_hull_meV_per_atom": 0, "magnetic_order_without_4f_moments": "none"}, "notes_on_the_results": {"notes": ["Within 1.5 eV of the Fermi level the density of states, per eV and atom and averaged over about 0.1 eV, is highest (0.93) at −0.45 eV. It stays above half of that from −0.88 to +0.03 eV. Within 1.5 eV of the Fermi level it is lowest (0.20) at the upper end of that range.", "The remaining notes are on the crystal's structure and ground state.", "Learned potentials relaxed some other structures of this formula and put them higher, and DFT didn't calculate them, so one may still be lower."]}, "run_times": {"this_property": ["Our DFT code, r²SCAN single point with density of states (5 atoms, 9×9×9 k-mesh, 17×17×17 k-mesh for the density of states): 64 s on 4 vCPUs (Intel Xeon)."]}}